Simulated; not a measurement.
{"formula": "NaInGe2O6", "space_group": "C2/c", "property": "electric field gradients and quadrupole couplings", "method": {"name": "r²SCAN", "program": "dft", "known_error": "In our tests on 74 crystals, 83 quadrupole couplings of various elements lay typically 10% from the measured ones, and within 25% four times in five, though small ones can be far off."}, "notes": ["The gradients are for atoms at rest. Vzz is the tensor's principal value of largest size. A coupling is the size of eQVzz/h, for the isotope's tabulated quadrupole moment Q (Stone, IAEA, INDC(NDS)-0833, 2021). A site's number counts its element's sites in the structure's order.", "Spin–orbit coupling is left out, which can move the gradients at and beside In. In our tests it moved some heavy elements' by next to nothing, and Bi's in Bi₂Se₃ by over half.", "The remaining notes are on the crystal's structure and ground state.", "A crystal with this formula and space group has been made, but this one began from another, predicted structure, and needn't have the same arrangement of atoms.", "The gap in r²SCAN is typically 20 to 30% too narrow, by our tests."], "values": {"sites": {"Na": {"Vzz_1e21_V_per_m2": 1.09, "asymmetry": 0.02, "isotope": "23Na", "quadrupole_coupling_size_MHz": 2.75, "highest_NQR_line_MHz": 1.37}, "In": {"Vzz_1e21_V_per_m2": -16.1, "asymmetry": 0.13, "Vzz_axis": "towards a neighbouring O", "isotope": "115In", "quadrupole_coupling_size_MHz": 301, "highest_NQR_line_MHz": 50.0}, "Ge": {"Vzz_1e21_V_per_m2": -11.8, "asymmetry": 0.68, "isotope": "73Ge", "quadrupole_coupling_size_MHz": 56.1, "highest_NQR_line_MHz": 8.98}, "O1": {"Vzz_1e21_V_per_m2": 11.3, "asymmetry": 0.63, "isotope": "17O", "quadrupole_coupling_size_MHz": 7.02, "highest_NQR_line_MHz": 1.98}, "O2": {"Vzz_1e21_V_per_m2": 10.9, "asymmetry": 0.37, "isotope": "17O", "quadrupole_coupling_size_MHz": 6.74, "highest_NQR_line_MHz": 1.97}, "O3": {"Vzz_1e21_V_per_m2": -11.3, "asymmetry": 0.68, "isotope": "17O", "quadrupole_coupling_size_MHz": 7.02, "highest_NQR_line_MHz": 1.96}}}, "structure": {"cell": {"a": 9.997, "b": 9.7, "c": 5.207, "beta": 99.55}, "sites": [["Na", "4e", 0, 0.085, 0.25], ["In", "4e", 0, 0.7274, 0.25], ["Ge", "8f", 0.2004, 0.408, 0.2821], ["O", "8f", 0.1142, 0.274, 0.1178], ["O", "8f", 0.1262, 0.1061, 0.6538], ["O", "8f", 0.1444, 0.4373, 0.5938]], "relaxed_in": "r²SCAN", "starting_structure": "a calculated one from the Alexandria database"}, "ground_state": {"method": "r²SCAN", "program": "dft", "energy_above_hull_meV_per_atom": 66, "magnetic_order": "none"}, "notes_on_the_results": {"notes": ["By Löwdin's projections, In's p orbital along the axis of Vzz holds 0.39 electrons, and the two across it 0.37 each on average. These counts move charge from anions to cations, so they compare only between sites with like neighbours, and to about 0.03 electron. In our tests an imbalance of under 0.2 electron followed the gradient poorly.", "The remaining notes are on the crystal's structure and ground state.", "The crystal lies 66 meV per atom above another structure of this formula, a measured one (COD 2019641) in space group C2/c too but with its atoms arranged differently."]}, "run_times": {"this_property": ["r²SCAN single point with electric field gradients (20 atoms, 144 k-points): 8 s on 16 vCPUs (Intel Xeon).", "r²SCAN single point (20 atoms, 144 k-points): 18 s on 16 vCPUs (Intel Xeon).", "Together these used 6.9 vCPU-minutes."]}}